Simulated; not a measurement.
{"formula": "CuScHfS4", "space_group": "Imma", "property": "point defect", "of": {"defect": "Cu vacancy"}, "method": {"name": "HSE06 supercell at one k-point, with the atoms held where r²SCAN left them after a search in PBEsol, and corrected for its size", "program": "VASP 6.6.1, with our DFT code for the band gap and the permittivities, and pydefect 0.10.1 for the correction"}, "notes": ["A shallow level's depth isn't the hybrid's own, since the model takes its mass and permittivity from the study in r²SCAN.", "The remaining notes are on the crystal's structure and ground state.", "r²SCAN puts Cu's and Ag's filled d levels too high, so such a compound's gap is typically 0.6 to 1.1 eV too narrow, and can close."], "caution": "Some of these results are doubtful; see the notes after them.", "structure": {"cell": {"a": 7.343, "b": 7.343, "c": 10.401}, "sites": [["Cu", "4e", 0, 0.25, 0.6202], ["Sc", "4a", 0, 0, 0], ["Hf", "4c", 0.25, 0.25, 0.25], ["S", "8h", 0, 0.0076, 0.2493], ["S", "8i", 0.2442, 0.25, 0.0066]], "relaxed_in": "r²SCAN", "starting_structure": "a calculated one from the Alexandria database"}, "values": {"host_band_gap_eV": 0.9, "stable_charges": [0, -1], "transition_levels": [{"charges": "0/-1", "above_valence_band_eV": 0.01, "below_conduction_band_eV": 0.89, "kind": "shallow acceptor"}]}, "ground_state": {"method": "r²SCAN", "program": "our DFT code", "energy_above_hull_meV_per_atom": 0, "magnetic_order": "none"}, "notes_on_the_results": {"notes": ["Charges from +1 to −1 were calculated, in a supercell of 56 atoms whose images lie 10.4 Å apart. There, at one mean-value k-point, away from Γ, VASP relaxed six defect structures with PBEsol, and then, with r²SCAN, the best at each charge that the defect held. A relaxation stops, often at its first step in the second functional, once it is predicted to gain under 4 meV more in the first or 8 meV in the second, and that gain is counted. One that runs out of steps may have up to 50 meV left. The size correction (after Kumagai and Oba) uses a static permittivity of 18 to 27 by axis, from our DFT code's perturbation theory with r²SCAN. That functional gives this crystal a direct gap of only 0.18 eV, so the permittivity is a rough one, from a coarse k-mesh that avoids the points of high symmetry.", "VASP then ran HSE06 on two of the defect's structures and on the perfect cell, with the atoms held. Those are the states that were stable in r²SCAN or might become so, and the hybrid hasn't tested any other charge. The valence-band top is the perfect cell's highest level, moved by r²SCAN's step from its k-point to the true top, and the gap of 0.9 eV is HSE06's by our DFT code. These values leave out spin–orbit coupling, which hardly changes the ground state's gap.", "As the Fermi level rises through the gap, the defect's charge goes from 0 to −1. (0/−1) is shallow: no deeper state of its hole was found, and a hydrogen-like model with a calculated band mass of 0.47 free-electron masses binds it by roughly 0.014 eV. No positive state was found to be stable in the gap.", "Counting from the valence-band top, the study from r²SCAN's energies, in the same gap, has (0/−1) shallow, about 0.014 eV from the valence-band top by a hydrogen-like model.", "At a charge of −1, its 4 nearest S (at first 2.29 to 2.33 Å away) move by under 0.05 Å on average.", "In HSE06 some of the charge is in a band at a charge of 0, so that state is left out.", "These further numbers aren't settled. A state at a charge of 0 isn't counted, since some of the charge is in a band. If it is counted, then by HSE06's own states, at 0 and −1, (0/−1) lies 0.00 eV inside the valence band. The energy of so spread a hole depends on the cell. At its one k-point, the perfect crystal's highest filled level lies 0.20 eV below the valence-band top, and the hole gains up to 0.12 eV by exchange with itself."], "on_the_method": {"known_error": "This sort of defect wasn't checked systematically, but donors' levels deeper than 0.1 eV were 0.3 eV from measured ones on average, and anion vacancies' 0.5 eV."}}, "run_times": {"this_property": ["Our DFT code, r²SCAN single point (14 atoms, 3×3×3 k-mesh): 8 s on 4 vCPUs (Intel Xeon).", "Our DFT code, HSE06 single point, 2 runs (14 atoms, 4×4×4 k-mesh): 56 to 70 s each on 16 vCPUs (Intel Xeon).", "Our DFT code, HSE06 single point with band energies (14 atoms, 4×4×4 k-mesh, bands at 4 k-points): 2.4 min on 16 vCPUs (Intel Xeon).", "Our DFT code, r²SCAN single point with band energies (14 atoms, 4×4×4 k-mesh, bands at 4 k-points): 14 s on 4 vCPUs (Intel Xeon).", "Our DFT code, r²SCAN DFPT permittivity and Born charges with their ground state (14 atoms, 3×3×3 k-mesh): 2.5 min on 16 vCPUs (Intel Xeon).", "Our DFT code, r²SCAN DFPT Γ-point phonons with their ground state (14 atoms, 3×3×3 k-mesh): 11 min on 16 vCPUs (Intel Xeon).", "pydefect, finite-size charge corrections, 6 runs: 1 to 2 s each on 4 vCPUs (AMD EPYC), summing to 8 s.", "Its runs, timed or not, include those on the perfect crystal, and the semilocal search for the defect's structures."]}}